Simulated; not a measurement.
{"formula": "ScRuSn2", "space_group": "I4/mmm", "property": "electric field gradients and quadrupole couplings", "method": {"name": "r²SCAN", "program": "dft", "known_error": "In our tests on 74 crystals, 83 quadrupole couplings of various elements lay typically 10% from the measured ones, and within 25% four times in five, though small ones can be far off."}, "notes": ["The gradients are for atoms at rest. Vzz is the tensor's principal value of largest size. A coupling is the size of eQVzz/h, for the isotope's tabulated quadrupole moment Q (Stone, IAEA, INDC(NDS)-0833, 2021). A site's number counts its element's sites in the structure's order.", "Spin–orbit coupling is left out, which can move the gradients at and beside Sn. In our tests it moved some heavy elements' by next to nothing, and Bi's in Bi₂Se₃ by over half."], "caution": "Some of these results are doubtful; see the notes after them.", "values": {"sites": {"Sc": {"Vzz_1e21_V_per_m2": 0.24, "asymmetry": 0.0, "Vzz_axis": "along c", "isotope": "45Sc", "quadrupole_coupling_size_MHz": 1.28, "highest_NQR_line_MHz": 0.274}, "Ru": {"Vzz_1e21_V_per_m2": 0.42, "asymmetry": 0.0, "isotope": "101Ru", "quadrupole_coupling_size_MHz": 4.72, "highest_NQR_line_MHz": 1.42}, "Sn1": {"Vzz_1e21_V_per_m2": 12.1, "asymmetry": 0.4}, "Sn2": {"Vzz_1e21_V_per_m2": 12.2, "asymmetry": 0.0}}}, "structure": {"cell": {"a": 4.419, "c": 16.786}, "sites": [["Sc", "4e", 0, 0, 0.144], ["Ru", "4d", 0, 0.5, 0.25], ["Sn", "4c", 0, 0.5, 0], ["Sn", "4e", 0, 0, 0.3409]], "relaxed_in": "r²SCAN", "starting_structure": "a calculated one from the Alexandria database"}, "ground_state": {"method": "r²SCAN", "program": "dft", "energy_above_hull_meV_per_atom": 79, "magnetic_order": "none"}, "notes_on_the_results": {"notes": ["At Ru, Sn1 and Sn2, a coarser mesh of k-points may change the gradient by up to a quarter, or by 0.04 × 10²¹ V/m² where it is small."]}, "run_times": {"this_property": ["r²SCAN single point with electric field gradients (8 atoms, 2,700 k-points): 18 s on 16 vCPUs (Intel Xeon).", "r²SCAN single point with electric field gradients (8 atoms, 1,125 k-points): 34 s on 4 vCPUs (Intel Xeon).", "Together these used 7.1 vCPU-minutes."]}}